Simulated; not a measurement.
{"formula": "ScP2O7", "space_group": "P2_1", "property": "band gap and magnetic moments under pressure", "method": {"name": "r²SCAN, from cells of slightly less and more volume with the shape and atoms relaxed, at 0 K", "program": "dft", "known_error": "In our tests of r²SCAN on nine mostly stiff crystals without moments, the gap's dE/d ln V was on average 1.0 eV from the measured one and its dE/dP 7 meV per GPa, though a soft crystal's error per GPa can be many times that, and those tests say nothing of a magnet's slopes."}, "notes": ["The remaining notes are on the crystal's structure and ground state.", "By the formula's charges, its anions' p bands have holes, which r²SCAN tends to spread too far. A real crystal would probably trap those, on single anions or between two, and so have a wider gap.", "r²SCAN can choose the wrong magnetic order, or give one to a crystal that really has none."], "caution": "Some of these results are doubtful; see the notes after them.", "values": {"gap_slope_with_pressure_meV_per_GPa": 13.4, "gap_slope_with_log_volume_eV": -0.65, "least_direct_gap_slope_with_log_volume_eV": 0.09, "log_moment_slope_with_log_volume": 0.08, "hydrostatic_bulk_modulus_GPa": 48.9}, "structure": {"cell": {"a": 5.149, "b": 8.455, "c": 7.113, "beta": 105.36}, "sites": [["Sc", "2a", 0.2061, 0, 0.231], ["P", "2a", 0.262, 0.2606, 0.6169], ["P", "2a", 0.3838, 0.6838, 0.0068], ["O", "2a", -0.0317, 0.8274, 0.3111], ["O", "2a", 0.1631, 0.1606, 0.438], ["O", "2a", 0.1534, 0.5658, 0.9671], ["O", "2a", 0.281, 0.8503, 0.0133], ["O", "2a", 0.4294, 0.1419, 0.7808], ["O", "2a", 0.4492, 0.3935, 0.5932], ["O", "2a", 0.4498, 0.1624, 0.1375]], "relaxed_in": "r²SCAN", "starting_structure": "a calculated one from the Materials Project"}, "ground_state": {"method": "r²SCAN", "program": "dft", "energy_above_hull_meV_per_atom": 125, "band_gap_eV": 0.12, "magnetic_order": "ferromagnetic", "kind_of_order_is_decided_in_this_method": false}, "notes_on_the_results": {"notes": ["With 1% less and more volume (steps of 0.01 in ln V), and the shape and atoms relaxed, in the same magnetic order, the pressure changes by +0.47 and −0.51 GPa, which is a bulk modulus of 48.9 GPa. Each 1% of volume changes a by 0.19%, b by 0.22% and c by 0.37%, and the angles too.", "The r²SCAN gap changes by +7 meV when squeezed and by −6 meV when stretched, so dE/d ln V is −0.65 eV and dE/dP is 13.4 meV per GPa.", "The least direct gap changes by −1 meV when squeezed and by +1 meV when stretched, so its dE/d ln V is 0.09 eV and its dE/dP is −1.8 meV per GPa.", "The integral of the spin density's size, which is 0.12 μB per atom, changes by −0.08% when squeezed and by +0.08% when stretched, so d ln m/d ln V is 0.08. The net moment doesn't change.", "A slope of under 1 eV in the volume is within the method's error, so even its sign is unsure.", "The remaining notes are on the crystal's structure and ground state.", "The crystal's relaxation moved far from the starting structure.", "The magnetic order is undecided, since the lowest states are too close to rank with confidence."]}, "run_times": {"this_property": ["r²SCAN relaxation in a fixed cell, 9 runs (20 atoms, 120 k-points, spin-polarised): from 48 s (2 steps) to 2.1 min (6 steps) on 16 vCPUs (Intel Xeon), summing to 14 min.", "r²SCAN single point with band energies, 3 runs (20 atoms, 120 k-points, bands at 128 k-points, spin-polarised): 55 to 93 s each on 16 vCPUs (Intel Xeon), summing to 3.5 min.", "Together these used 4.6 vCPU-hours."]}}